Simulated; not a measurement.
{"material": "ZrO2 with Mg on 3.12% of the cation sites and compensating vacancies on 1.56% of the O sites, as a (001) film at +1% biaxial strain", "series": ["Fluorite oxides with 1 Mg on cation sites and 1 anion vacancy, in a cell of 32 formula units, as a (001) film at +1% strain: the host changes", "ZrO2 with 1 X on cation sites and 1 anion vacancy, in a cell of 32 formula units, as a (001) film at +1% strain: the element X changes", "ZrO2 with 1 Mg on cation sites and 1 anion vacancy, in a cell of 32 formula units, as a (001) film: the strain changes"], "method": "Plane-wave PAW DFT in our DFT code, with static nuclei, in a neutral periodic cell of 32 formula units, Zr31MgO63. Structures were searched with the learned potential PET-MAD, which also proposed the steps, and relaxed on r²SCAN+rVV10's forces at the k-point (¼, ¼, ¼). Values in r²SCAN, PBEsol and LDA are each relaxed again in that functional, on its own lattice, and HSE06's are single points on the r²SCAN+rVV10 structures. Energies, gaps and charges are taken on four k-points that include Γ, after a search for lower electronic states, which also tries spin in the main method, and in the others if the gap is narrow. A gap is between the last filled and the first empty level there, a defect's included. The smooth cutoff is centred at 570 eV, or 510 eV in HSE06. The film is a bulk cell with no surfaces, whose plane is held at this strain from the same composition's stress-free polar phase (positive is tensile). It can stretch and shear out of that plane. The polar phase's long axis is a, its polar and spacer layers alternate along b, and its polar axis is c. Space groups are those of the pure oxides. The starting state was tested for a plateau by relaxing its atoms further, towards 0.001 eV/Å, and then its cell if they moved, and any fall of over 0.5 meV per formula unit was kept. The reversed states and any minimum on a route weren't tested so. The cations are in one fixed quasi-random arrangement. Coordinations are Hoppe's effective ones, with their weighted bond lengths. The dopants' and vacancies' sites aren't searched again in the reversed state, so it can differ in energy. Uniform reversal is a climbing elastic band on which the rows of anions along c are held in step, as is the ions' net shift along a and b. The atoms are otherwise free. A barrier is its top over the starting state. That top wasn't tested for a second unstable direction, so a lower way may lie beside it. The polarisation is half the charge that a reversal moves along c, by Berry phases. Those phases, and the images' and the reversed state's energies, are at (¼, ¼, ¼). The steepest slope is the field along c at which the band's own path would run downhill throughout. Nothing is relaxed in a field, so it only estimates the intrinsic coercive field. Real films switch by nuclei and moving walls, at lower fields. The free path holds no atoms, and its barrier depends on the cell's size. It was searched with PET-MAD, on which its way between the saddles rests. The other methods have only the saddle that is highest in the main one.", "known_errors": ["The checks against measurements give mean differences, for r²SCAN+rVV10 unless another method is named. Our marks were set beforehand. A value's is in brackets, and changes between compositions or stresses have to be within 50% of their size, with 80% going the right way.", "The polarisation by the tetragonal route, against spontaneous ones inferred from Y-doped HfO2 films: 12% off on 3 values (mark 20%). This met our marks.", "That polarisation, against √3 times the remanent one of (111) HfO2 films with Ce, Y or Zr: 2.1 times as large on 5 values (mark 20%); the changes are 46% off; 2 of 2 go the right way. This missed our marks. A remanent value counts only the part of a film that is polar and switches.", "The steepest slope of a uniform reversal's energy against its polarisation, on the route where it's least, against the coercive fields along c of (111) HfO2 films with Ce, Y or Zr: 7.7 times as large on 5 values (mark 50%). This missed our marks. Films switch by nuclei and moving walls.", "Barriers have no measured values. Other dopants weren't checked, nor the effects of vacancies or strain.", "VASP's r²SCAN+rVV10 differs by 4% on 22 barriers (of 74 meV per formula unit on average).", "In undoped crystals, on 24 barriers (of 106 meV per formula unit on average), the differences from the RPA are 5% for r²SCAN+rVV10, 7% for r²SCAN, 5% for PBEsol, 9% for LDA and 12% for HSE06.", "The free path is searched twice, the second time harder, and the lower sound one is kept. ", "Our DFT code warns that the Berry phases' mesh is coarse, but 2×2×4 k-points changed 15 polarisations by 0.3% at most.", "Another quasi-random arrangement of the dopants changed 48 uniform barriers by 11% on average, and 37 meV per formula unit at most."], "doubts": ["Some of these results are doubtful; see the notes after them."], "starting_state": {"r²SCAN+rVV10": {"a_b_c_A": [5.314, 5.109, 5.064], "volume_per_cation_site_A3": 34.37, "by_element": {"Mg": {"coordination": 5.3, "bond_A": 2.1, "bader_charge_e": 1.77}, "Zr": {"coordination": 6.6, "bond_A": 2.149, "bader_charge_e": 2.69}, "O": {"coordination": 3.4, "bond_A": 2.147, "bader_charge_e": -1.35}}, "mean_anion_shifts_from_fluorite_A": {"tetragonal_along_a": 0.358, "polar_along_c": 0.262, "antipolar_along_c": 0.261}, "mean_stress_in_the_plane_GPa": 4.1}, "gap_eV": {"r²SCAN+rVV10": 3.98, "HSE06": 5.13}}, "uniform_reversal": {"by the tetragonal structure": {"motion": "The threefold oxygens go back through their fluorite sites, and the same layers end polar.", "barrier_meV_per_formula_unit": {"r²SCAN+rVV10": 32.6, "PBEsol": 33.9, "LDA": 30.9, "HSE06": 32.6}, "polarisation_uC_per_cm2": {"r²SCAN+rVV10": 45.9, "r²SCAN": 43.6, "PBEsol": 46.7, "LDA": 49.2}, "steepest_slope_as_a_field_there_and_back_MV_per_cm": {"r²SCAN+rVV10": [8.5, 6.8], "LDA": [8.3, 7.1]}, "reversed_state's_energy_meV_per_formula_unit": {"r²SCAN+rVV10": 7.4, "r²SCAN": 7.7, "PBEsol": 6.6, "LDA": 6.8}, "no_field": "In r²SCAN and PBEsol the band takes another way, or is too irregular for one.", "r²SCAN+rVV10": {"tetragonal_minimum": "yes", "anions'_mean_travel_against_the_cations_A": 0.518, "effective_charge_of_an_anion_over_that_travel_e": -1.93, "images": {"charge_switched_uC_per_cm2": [0.0, 6.4, 13.2, 20.5, 28.7, 38.3, 42.4, 52.8, 63.2, 71.3, 78.6, 85.3, 91.7], "energy_meV_per_formula_unit": [0.0, 5.3, 17.1, 28.0, 31.9, 28.7, 26.9, 29.7, 32.6, 29.7, 21.5, 12.0, 7.4], "largest_force_left_eV_per_A": 0.05}}, "top": {"r²SCAN+rVV10": {"a_b_c_A": [5.314, 5.109, 5.069], "angles_deg": [89.9, 90.2, 90.0], "volume_per_cation_site_A3": 34.4, "by_element": {"Mg": {"coordination": 5.2, "bond_A": 2.106, "bader_charge_e": 1.77}, "Zr": {"coordination": 6.1, "bond_A": 2.136, "bader_charge_e": 2.69}, "O": {"coordination": 3.1, "bond_A": 2.136, "bader_charge_e": -1.35}}, "mean_anion_shifts_from_fluorite_A": {"tetragonal_along_a": 0.315, "polar_along_c": -0.09, "antipolar_along_c": -0.092}, "mean_stress_in_the_plane_GPa": 3.8}, "gap_eV": {"r²SCAN+rVV10": 4.36, "HSE06": 5.5}}}, "with the layers changing roles": {"motion": "The spacer layers turn polar as the polar ones turn into spacers. Halfway is the Pbcn structure, or the tetragonal one where the antipolar shift vanishes.", "barrier_meV_per_formula_unit": {"r²SCAN+rVV10": 32.8, "r²SCAN": 31.0, "PBEsol": 33.7, "HSE06": 33.8}, "polarisation_uC_per_cm2": {"r²SCAN+rVV10": 46.2, "r²SCAN": 43.4, "PBEsol": 46.8, "LDA": 49.4}, "reversed_state's_energy_meV_per_formula_unit": {"r²SCAN+rVV10": 15.4, "r²SCAN": 15.0, "PBEsol": 15.8, "LDA": 17.6}, "no_field": "In r²SCAN+rVV10, r²SCAN, PBEsol and LDA the band takes another way, or is too irregular for one.", "antipolar_shift_near_halfway_A": {"r²SCAN+rVV10": 0.05, "r²SCAN": 0.05, "PBEsol": 0.03, "LDA": 0.21}, "r²SCAN+rVV10": {"note": "A structure on the way lies below both polar states, so they're only metastable against it.", "anions'_mean_travel_against_the_cations_A": 0.521, "effective_charge_of_an_anion_over_that_travel_e": -1.93, "images": {"charge_switched_uC_per_cm2": [0.0, 5.9, 12.1, 18.5, 25.8, 31.0, 41.7, 46.4, 49.5, 49.4, 49.4, 49.4, 49.2, 48.9, 48.6, 48.2, 49.9, 51.8, 55.3, 61.0, 68.8, 74.5, 79.3, 83.8, 88.2, 92.4], "energy_meV_per_formula_unit": [0.0, 4.4, 14.3, 25.0, 31.7, 32.7, 30.2, 30.0, 29.8, 29.6, 29.6, 25.0, 14.5, 2.0, -8.8, -16.4, -13.6, -5.4, 7.4, 21.8, 29.5, 27.1, 28.9, 26.4, 19.7, 15.4], "largest_force_left_eV_per_A": 0.06}}, "top": {"r²SCAN+rVV10": {"a_b_c_A": [5.314, 5.109, 5.067], "angles_deg": [90.4, 89.4, 90.0], "volume_per_cation_site_A3": 34.39, "by_element": {"Mg": {"coordination": 4.8, "bond_A": 2.073, "bader_charge_e": 1.77}, "Zr": {"coordination": 6.1, "bond_A": 2.137, "bader_charge_e": 2.69}, "O": {"coordination": 3.1, "bond_A": 2.135, "bader_charge_e": -1.35}}, "mean_anion_shifts_from_fluorite_A": {"tetragonal_along_a": 0.313, "polar_along_c": 0.081, "antipolar_along_c": 0.076}, "mean_stress_in_the_plane_GPa": 4.0}, "gap_eV": {"r²SCAN+rVV10": 4.37, "HSE06": 5.5}}}, "across the cation planes": {"motion": "The threefold oxygens go on through a plane of cations, by the Pbcm structure. That moves charge the opposite way to the other two routes.", "barrier_meV_per_formula_unit": {"r²SCAN+rVV10": 130.1, "r²SCAN": 144.2, "PBEsol": 133.5, "LDA": 126.6, "HSE06": 164.1}, "polarisation_uC_per_cm2": {"r²SCAN+rVV10": 66.9, "r²SCAN": 68.7, "PBEsol": 66.6, "LDA": 65.9}, "steepest_slope_as_a_field_there_and_back_MV_per_cm": {"r²SCAN+rVV10": [13.6, 13.6], "r²SCAN": [14.6, 14.6], "PBEsol": [14.3, 14.1], "LDA": [14.1, 14.1]}, "reversed_state's_energy_meV_per_formula_unit": {"r²SCAN+rVV10": 0.0, "r²SCAN": 0.0, "PBEsol": 0.0, "LDA": 0.0}, "r²SCAN+rVV10": {"anions'_mean_travel_against_the_cations_A": 0.722, "effective_charge_of_an_anion_over_that_travel_e": -2.02, "images": {"charge_switched_uC_per_cm2": [0.0, 8.5, 18.7, 32.1, 48.5, 66.9, 85.3, 101.7, 115.1, 125.4, 133.9], "energy_meV_per_formula_unit": [0.0, 8.1, 32.1, 70.6, 111.5, 130.0, 111.5, 70.9, 32.2, 8.1, 0.0], "largest_force_left_eV_per_A": 0.08}}, "top": {"r²SCAN+rVV10": {"a_b_c_A": [5.314, 5.109, 4.933], "volume_per_cation_site_A3": 33.48, "by_element": {"Mg": {"coordination": 5.0, "bond_A": 2.044, "bader_charge_e": 1.76}, "Zr": {"coordination": 6.2, "bond_A": 2.14, "bader_charge_e": 2.67}, "O": {"coordination": 3.1, "bond_A": 2.127, "bader_charge_e": -1.34}}, "mean_anion_shifts_from_fluorite_A": {"tetragonal_along_a": 0.354, "polar_along_c": 0.607, "antipolar_along_c": 0.607}, "mean_stress_in_the_plane_GPa": 4.9}, "gap_eV": {"r²SCAN+rVV10": 3.68, "HSE06": 4.8}}}}, "easiest_uniform_route": {"r²SCAN+rVV10": "by the tetragonal structure or with the layers changing roles (within 2 meV)", "PBEsol": "with the layers changing roles or by the tetragonal structure (within 2 meV)", "HSE06": "by the tetragonal structure or with the layers changing roles (within 2 meV)"}, "lowest_free_path_found": {"search": "PET-MAD relaxed 14 paths, towards 3 reversed states. The one that was kept, by its r²SCAN+rVV10 top, began as the route with the layers changing roles, taken as a moving front. It has 2 high summits in PET-MAD, of which r²SCAN+rVV10 refined 2.", "barrier_meV_per_formula_unit": {"r²SCAN+rVV10": 27.6, "r²SCAN": 22.3, "PBEsol": 25.5, "LDA": 32.7, "HSE06": 18.3}, "note": "Its rows of oxygen are in step at its top, as at a saddle of uniform reversal, though a single atom can lead the motion there. That top is lower than the bands above found.", "PET-MAD": {"deepest_well_on_the_way_under_both_polar_states_meV_per_formula_unit": 30}, "r²SCAN+rVV10": {"barrier_eV_per_cell": 0.88, "rows_of_oxygen_at_the_top": {"under a fifth of the way": 0, "on their way": 3, "over four fifths of the way": 13}}, "top": {"r²SCAN+rVV10": {"a_b_c_A": [5.314, 5.109, 5.091], "angles_deg": [90.4, 87.3, 90.0], "volume_per_cation_site_A3": 34.52, "by_element": {"Mg": {"coordination": 5.4, "bond_A": 2.119, "bader_charge_e": 1.77}, "Zr": {"coordination": 6.4, "bond_A": 2.133, "bader_charge_e": 2.69}, "O": {"coordination": 3.3, "bond_A": 2.135, "bader_charge_e": -1.35}}, "mean_anion_shifts_from_fluorite_A": {"tetragonal_along_a": 0.369, "polar_along_c": -0.188, "antipolar_along_c": 0.241}, "mean_stress_in_the_plane_GPa": 1.6}, "gap_eV": {"r²SCAN+rVV10": 4.1, "HSE06": 5.22}}}, "changes": {"from": "ZrO2 with Mg on 3.12% of the cation sites and compensating vacancies on 1.56% of the O sites, as a (001) film at 0% biaxial strain", "the barrier to uniform reversal by the tetragonal structure, in meV per formula unit": {"r²SCAN+rVV10": 0.1, "PBEsol": 1.8, "LDA": 2.4, "HSE06": 0.4, "methods_agree_on_the_sign": "too close to tell among these, but there is no value in r²SCAN"}, "the barrier to uniform reversal with the layers changing roles, in meV per formula unit": {"r²SCAN+rVV10": -7.9, "r²SCAN": -7.2, "PBEsol": -6.2, "HSE06": -3.9, "methods_agree_on_the_sign": "yes among these, but there is no value in LDA"}, "the barrier to uniform reversal across the cation planes, in meV per formula unit": {"r²SCAN+rVV10": 2.9, "r²SCAN": 5.6, "PBEsol": 2.0, "LDA": -2.2, "HSE06": 6.6, "methods_agree_on_the_sign": "no"}, "the barrier on the lowest free path found, in meV per formula unit": {"r²SCAN+rVV10": -2.3, "r²SCAN": -8.2, "PBEsol": -2.2, "LDA": 2.6, "HSE06": -14.8, "methods_agree_on_the_sign": "no", "note": "The other case's record lists a doubt on this. The two paths lead to different reversed states, by different routes, which the methods can rank differently. The two paths differ in kind, as only one has its rows in step at its top."}, "the polarisation that reverses by the tetragonal structure, in μC/cm²": {"r²SCAN+rVV10": -3.5, "r²SCAN": -3.9, "PBEsol": -3.4, "LDA": -2.5, "methods_agree_on_the_sign": "yes"}, "the polarisation that reverses across the cation planes, in μC/cm²": {"r²SCAN+rVV10": 1.3, "r²SCAN": 1.8, "PBEsol": 1.2, "LDA": 0.4, "methods_agree_on_the_sign": "yes"}}, "r²SCAN+rVV10_structure_at_the_top_by_the_tetragonal_structure": {"cell_A": [[10.628, 0.0, 0.0], [0.0, 10.218, 0.0], [-0.036, 0.023, 10.137]], "fractional_positions": {"Mg": "0.0008 0.0220 0.0398", "Zr": "0.9905 0.0050 0.5253; 0.0049 0.2450 0.2685; 0.0105 0.2389 0.7798; 0.9924 0.5063 0.0253; 0.9936 0.4923 0.5121; 0.0085 0.7591 0.2632; 0.0202 0.7309 0.7565; 0.2525 0.0034 0.2677; 0.2570 0.0066 0.7792; 0.2452 0.2476 0.0233; 0.2390 0.2498 0.5263; 0.2485 0.5057 0.2744; 0.2628 0.5067 0.7815; 0.2410 0.7546 0.0238; 0.2458 0.7558 0.5212; 0.4961 0.0055 0.0253; 0.4880 0.0094 0.5244; 0.4990 0.2516 0.2730; 0.5076 0.2543 0.7739; 0.4913 0.5084 0.0319; 0.4874 0.5039 0.5223; 0.5050 0.7501 0.2783; 0.5168 0.7484 0.7756; 0.7559 0.9994 0.2659; 0.7448 0.0116 0.7633; 0.7476 0.2406 0.0212; 0.7424 0.2522 0.5161; 0.7533 0.4984 0.2723; 0.7622 0.5045 0.7726; 0.7423 0.7428 0.0319; 0.7509 0.7506 0.5225", "O": "0.1492 0.1313 0.1530; 0.0942 0.1191 0.3974; 0.1455 0.1134 0.6466; 0.1082 0.1138 0.8999; 0.0886 0.3721 0.1333; 0.1517 0.3709 0.3866; 0.0805 0.3544 0.6278; 0.1678 0.3580 0.8753; 0.1448 0.6256 0.1440; 0.0941 0.6213 0.3919; 0.1542 0.6197 0.6474; 0.1089 0.6094 0.8942; 0.0969 0.8739 0.1280; 0.1612 0.8642 0.3739; 0.0889 0.8575 0.6175; 0.1565 0.8557 0.8681; 0.3975 0.1327 0.1452; 0.3430 0.1318 0.3957; 0.3949 0.1394 0.6464; 0.3560 0.1357 0.8972; 0.3372 0.3896 0.1317; 0.4018 0.3860 0.3818; 0.3325 0.3919 0.6303; 0.4168 0.3938 0.8811; 0.3943 0.6341 0.1539; 0.3453 0.6294 0.4004; 0.4052 0.6363 0.6515; 0.3574 0.6373 0.9028; 0.3439 0.8895 0.1279; 0.4080 0.8852 0.3842; 0.3370 0.8940 0.6291; 0.4176 0.8909 0.8773; 0.6465 0.1148 0.1419; 0.5932 0.1213 0.3925; 0.6423 0.1293 0.6417; 0.6019 0.1182 0.8923; 0.5874 0.3612 0.1279; 0.6502 0.3682 0.3806; 0.5851 0.3736 0.6321; 0.6711 0.3580 0.8739; 0.6418 0.6173 0.1545; 0.5956 0.6258 0.4064; 0.6582 0.6327 0.6564; 0.6076 0.6176 0.9039; 0.5920 0.8624 0.1304; 0.6624 0.8641 0.3796; 0.5943 0.8780 0.6347; 0.6794 0.8634 0.8819; 0.8915 0.1378 0.1513; 0.8435 0.1196 0.4019; 0.8934 0.1303 0.6483; 0.8543 0.1140 0.8972; 0.8354 0.3912 0.1223; 0.8994 0.3739 0.3784; 0.8315 0.3889 0.6242; 0.9174 0.3886 0.8768; 0.8940 0.6308 0.1497; 0.8425 0.6196 0.4019; 0.9065 0.6201 0.6431; 0.8626 0.6500 0.8933; 0.8470 0.8825 0.1266; 0.9066 0.8757 0.3907; 0.8507 0.8750 0.6586"}}, "notes_on_the_results": {"doubts": ["In r²SCAN the band by the tetragonal structure settled on another way than in r²SCAN+rVV10, so its top (32.7 meV per formula unit) isn't counted as this route's barrier.", "The free path reaches the same state as the route with the layers changing roles over a lower top whose rows are also in step, so that band's barrier may be only an upper bound. The rest of the free path needn't be uniform, though.", "In LDA the band with the layers changing roles settled on another way than in r²SCAN+rVV10, so its top (34.6 meV per formula unit) isn't counted as this route's barrier.", "In r²SCAN the band with the layers changing roles turns sharply at its highest image, which thus wasn't climbing when the band ended. So that barrier is only that image's height, and may be no saddle's.", "In PET-MAD the free path passes through a structure 30 meV per formula unit below both polar states. The barrier that is given counts from the start, and the climb out of that structure is larger.", "On the free path HSE06 has only a point at the r²SCAN+rVV10 top, and is much lower there. Its own top may lie elsewhere on that path and be higher."]}, "run_times": ["tighter r²SCAN+rVV10 relaxations of the phases in our DFT code, 5 runs (95 atoms): 39 to 84 s each on 8 vCPUs (AMD EPYC, Intel Xeon).", "one route's r²SCAN+rVV10 relaxations and elastic bands in our DFT code, with starts and steps from PET-MAD, 3 runs (95 atoms): 673 to 2,264 s each on 8 vCPUs (AMD EPYC, Intel Xeon).", "a search for paths with PET-MAD, and its r²SCAN+rVV10 saddles in our DFT code, 2 runs (95 atoms): 1,705 to 2,052 s each on 16 vCPUs (AMD EPYC, Intel Xeon).", "r²SCAN+rVV10 single points in our DFT code, with a search for lower electronic states and Bader charges (95 atoms): 1,271 s on 8 vCPUs (Intel Xeon).", "the phases, bands and saddle relaxed again in r²SCAN, in our DFT code, with steps from PET-MAD (95 atoms): 4,616 s on 8 vCPUs (Intel Xeon).", "tighter r²SCAN relaxations of the phases in our DFT code (95 atoms): 470 s on 8 vCPUs (Intel Xeon).", "r²SCAN single points in our DFT code, with a search for lower electronic states (95 atoms): 980 s on 8 vCPUs (Intel Xeon).", "the phases, bands and saddle relaxed again in PBEsol, in our DFT code, with steps from PET-MAD (95 atoms): 1,456 s on 8 vCPUs (Intel Xeon).", "tighter PBEsol relaxations of the phases in our DFT code (95 atoms): 223 s on 8 vCPUs (Intel Xeon).", "PBEsol single points in our DFT code, with a search for lower electronic states (95 atoms): 154 s on 8 vCPUs (Intel Xeon).", "the phases, bands and saddle relaxed again in LDA, in our DFT code, with steps from PET-MAD (95 atoms): 1,350 s on 8 vCPUs (Intel Xeon).", "tighter LDA relaxations of the phases in our DFT code (95 atoms): 198 s on 8 vCPUs (Intel Xeon).", "LDA single points in our DFT code, with a search for lower electronic states (95 atoms): 284 s on 8 vCPUs (Intel Xeon).", "HSE06 single points in our DFT code, with a search for lower electronic states (95 atoms): 2,438 s on 16 vCPUs (AMD EPYC).", "r²SCAN+rVV10 single points in our DFT code, with a search for lower electronic states and Berry phases (95 atoms): 9,295 s on 8 vCPUs (Intel Xeon).", "r²SCAN single points in our DFT code, with a search for lower electronic states and Berry phases (95 atoms): 3,557 s on 8 vCPUs (Intel Xeon).", "PBEsol single points in our DFT code, with a search for lower electronic states and Berry phases (95 atoms): 774 s on 8 vCPUs (Intel Xeon).", "LDA single points in our DFT code, with a search for lower electronic states and Berry phases (95 atoms): 1,180 s on 8 vCPUs (Intel Xeon)."]}